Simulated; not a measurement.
{"film": "amorphous In–Ti oxide (In:Ti = 5:1)", "defect": "one H in an oxygen vacancy", "series": "Single H atoms in oxygen vacancies in amorphous In–Ti oxide (In:Ti = 5:1), from site to site", "method": "Plane-wave PAW DFT in our DFT code, at the one k-point (¼, ¼, ¼) and at the film's own fixed lattice. r²SCAN found the structures, with the middle of a smooth cutoff at 330 eV in the searches and then at 540 eV. HSE06, DD-PBE0 and HISS are single points at those structures, at 510 eV. DD-PBE0 has 1/ε∞ = 0.24 of exact exchange, by the film's calculated ε∞, and HISS is a double range-separated hybrid. An even number of electrons was relaxed without spin, and then tested for a lower magnetic state in r²SCAN, but in the hybrids' single points only at saddles with a narrow gap, and where Ti has about a fifth or more of r²SCAN's highest filled level. \"HSE06, relaxed\" is no single point, but has each structure converged again in HSE06. At each charge DFT relaxed starting structures about the site, and for a full shell that stayed there a learned potential proposed more. The lowest form at the site was taken, which needn't be the lowest in the cell. Where hops were searched, it then settled, step by step, into any lower minimum that it reaches with its electrons kept, either over less than 0.2 eV or, if that minimum is no hop away, by a way no higher than its lowest hop. Values are for the settled form unless they say otherwise. No search was made for single electrons on one or two Ti ions, which r²SCAN may not hold. Only forms with the H on metal were searched, and a hydroxyl beside trapped electrons may lie lower, as one did by 1.1 eV in r²SCAN in a cell of amorphous SnO₂. Further electrons count as the defect's if a metal within 4.2 Å of the H has a good share of them, so their trap may be a new bond beside it. Some starts at −1 moved metals, an O or the H by 1 to 3 Å to make room for one, and how fast such a form arises is unknown. The learned potential followed up only the first round of those starts, and only where that gave a new or lower form. A formation energy has the Fermi level at the conduction edge, counts O from ½O₂ and H from ½H₂ at rest, and has Kumagai and Oba's correction for a charge's images. A level (q/q′) is the Fermi level at which those charges tie. Levels are counted from the same method's conduction edge in the perfect cell, with its atoms at rest, so a negative one is in the gap and a positive one in the band. That edge is at Γ, from a 2×2×2 mesh. Electrons that spread over more than a quarter of the atoms are the band's, and give no value. Atoms' shares and charges, lengths and harmonic wavenumbers are r²SCAN's. A free energy adds the ideal gas and three modes for each atom that comes or goes, and no other change in the film's vibrations or edges. To see whether the glass itself had relaxed, each full shell's form was undone, with any missing O put back in the best of up to 25 holes. A form one hop away wasn't, and may include such a gain. It's the end of one of the lowest few hops, and others may end lower. A metal counts as bonded to O and to H within 2.65 and 2.45 Å for In and 2.55 and 2.3 Å for Ti. A bond to O is broken or made if it passes that by 0.15 Å on both sides. Coordinates are in Å from the O, the vacant site, the H or the middle of two H.", "film's_making": "The film is modelled by 6 cubic and periodic cells of 155 atoms, with no surface and no hydrogen of their own. They're fully oxidised (In at +3, Ti at +4), so no cation dopes them, and they have no carriers. A learned potential cooled each from a melt, at 30 K/ps from 1,900 to 700 K, at no pressure. Its cations began mixed at random, and cells so small can't show whether they would separate. 1 more of this film's cells was dropped for beginning to crystallise. r²SCAN relaxed the cells to zero pressure, though a cube keeps a shear stress, mostly of 1 to 2 GPa, and aged them: it put a vacancy (neutral, and +2) or a proton at each O, or a hydride beside each metal atom, relaxed, undid that and relaxed again, and kept forms that were over 0.04 eV lower with no O–O or metal–metal bond. A wider search can still find lower ones. A sputtered or ALD film isn't made so, and its structure may differ.", "known_errors": "A random sample of defects was repeated, across some tens of amorphous oxides of In or Sn with various other cations. At the same structures, 34 r²SCAN levels differed in VASP by 0.03 eV, and 70 formation energies by 0.05 (root mean squares; 2 and 4% of the gap). From each method's conduction edge, 136 levels lay on average 0.53 eV higher in r²SCAN than in the RPA with G₀W₀'s edge, and 0.38 higher in HSE06 (20 and 14% of G₀W₀'s gap). DD-PBE0's and HISS's differed from the RPA's by 2 and 4% of it (root mean squares), though their gaps are 19 and 23% wider. None of those was a one-electron level, or that of a hydroxyl's own search. The following tests are of the same methods in amorphous In–Ga–Zn oxides, and not in this film. At 34 sites r²SCAN's search was repeated with twice the effort and another seed. Of their 60 forms, 49 kept their energy within 0.05 eV. Seven came out lower, by up to 0.4 eV (about 30% of r²SCAN's gap), and four higher, by up to 0.75. Forms in five compositions were relaxed again in cells eight times as large, in r²SCAN at the lower cutoff and with no new search. Some bare vacancies then gave their electrons to the band, and fell by 0.4 to 1.5 eV (30% of r²SCAN's gap or more), so the small cell can hold forms that a film wouldn't. They were all three neutral ones whose filled level lay within 0.3 eV of the conduction edge, three of 13 from there to 0.7, and seven of nine at +1 within 0.6, but none of 13 deeper forms. With electrons kept at the defect, 39 levels moved by 0.05 eV (root mean square; 4% of that gap), and 81 formation energies by 0.06, but 20 others, in which more than five atoms move over 0.5 Å, by 0.18 (15%). Those tests were made before starts that rearrange the film were added at −1. With about twice the starts, that form's energy then stayed within 0.05 eV at 11 of 16 sites, fell at two, by up to 0.7 eV (about half of r²SCAN's gap), and rose at three, by up to 0.5. In cells eight times as large, 20 forms with two electrons trapped beside one H were relaxed again too. Five of the nine whose filled level lay over r²SCAN's conduction edge or within 0.3 eV of it gave them to the band, but none of 11 deeper ones. With their electrons kept, their levels moved by 0.05 eV (root mean square; 3% of r²SCAN's gap).", "lab_check": "Nothing that this method gives for defects in this film has been checked against measurements. Against six measured amorphous oxides with Sn or Mg, HSE06's gaps were on average 31% too narrow, and HISS's and DD-PBE0's 12 and 15% off (root mean squares). What follows is of the same method in oxides of In, Ga and Zn alone. We found no measured thermodynamic level or formation energy of this defect in an amorphous film, so those and their trends with composition are unchecked. In crystalline ZnO, r²SCAN makes H on an O site a shallow donor, as is observed. Five of hydrogen's harmonic wavenumbers in crystalline ZnO and In₂O₃ were 5.3% from measured ones in r²SCAN (root mean square, with the stretches' anharmonicity taken out), which just misses our bar of 5%. This defect's two were 8% low and 5% high. HSE06's gap of amorphous InGaZnO₄ is 21% under measured ones, and DD-PBE0's and HISS's are 8 to 9% over.", "cell": {"atoms": "In50 Ti10 O95", "side_Å": 12.55, "film's_density_g/cm³": 6.37}, "site": "cell 3, site 118 (InTi2), an O that was chosen at random, apart from its cell's others", "that_O_in_the_perfect_film": {"its_metals_(and_how_many_O_each_has)": "Ti at 1.88 Å (6 O), Ti at 2.03 Å (6 O), In at 2.35 Å (6 O)", "Bader_charge_e": -1.24, "electron's_potential_energy_over_the_mean_at_O_eV": -0.04, "atoms_within_3.5_Å_xyz": "O 0.00 0.00 0.00; Ti -1.72 -0.72 -0.16; Ti 0.69 -1.31 1.39; In 0.18 2.28 0.54; O -1.23 -0.47 -2.23; O -1.04 -1.87 1.58; O -2.45 0.37 1.10; O 0.87 0.02 2.62; O 2.69 -0.90 0.64; In 0.35 0.79 -2.78; O 0.43 2.47 -1.54; O 1.15 -2.79 -0.04; O 2.25 -0.05 -2.06; Ti 2.31 -1.75 -1.12; O 2.35 1.98 0.67; O -1.87 -2.54 -0.62; O -0.49 2.28 2.50"}, "cell's_gap_eV": {"r²SCAN": 1.79, "HSE06": 2.72, "DD-PBE0": 3.33, "HISS": 3.63, "HSE06, relaxed": 2.74}, "calculated_static_permittivity_in_the_correction": 18.1, "charges": [{"charge": "+1", "starting_structures": "28", "hydrogen_is": "H on metal", "hydrogen": [{"nearest_O_Å": 2.374, "its_metals": "Ti at 1.86 Å (5 O), Ti at 1.99 Å (5 O)", "Bader_charge_e": -0.56}], "from_the_chosen_site_Å": 0.28, "film's_change": {"furthest_move": "In by 0.30 Å"}, "atoms_within_3.5_Å_xyz": "H 0.00 0.00 0.00; Ti -1.78 -0.53 -0.12; Ti 0.72 -1.13 1.47; O -1.18 -0.19 -2.05; O -1.06 -1.57 1.53; O -2.36 0.69 1.10; O 0.80 0.31 2.57; O 2.61 -0.62 0.70; O 1.15 -2.57 0.03; In 0.19 2.86 0.62; Ti 2.28 -1.51 -1.07; O 2.20 0.21 -1.97; In 0.35 1.08 -2.77; O -1.95 -2.33 -0.59; O 0.34 2.71 -1.46; O 2.30 2.27 0.72", "H's_wavenumbers_cm⁻¹": [1319, 1174, 621], "formation_energy_eV": {"r²SCAN": 3.58, "HSE06": 3.48, "DD-PBE0": 3.77, "HISS": 4.05, "HSE06, relaxed": 3.5}, "of_which_the_images'_correction_in_r²SCAN_eV": 0.07, "a_lower_form_one_hop_away": {"hop": "H moves among the metals", "barrier_in_r²SCAN_eV": 0.47, "formation_energy_eV": {"r²SCAN": 3.14, "HSE06": 3.02, "DD-PBE0": 3.31, "HISS": 3.63, "HSE06, relaxed": 3.04}}, "to_add_for_a_free_energy_eV": {"for its H, against 0.05 bar of H₂": {"100 °C": 0.31, "250 °C": 0.43}, "note": "Those two gases can't be in equilibrium together. In H₂, water sets a far lower potential for O, which wasn't calculated."}}, {"charge": "0", "starting_structures": "3, of which 2 gave electrons to the conduction band", "hydrogen_is": "H on metal", "hydrogen": [{"nearest_O_Å": 2.314, "its_metals": "Ti at 1.85 Å (5 O), Ti at 1.96 Å (4 O)", "Bader_charge_e": -0.58}], "trapped_electrons": {"of_the_highest_filled_level": "In with 4 O has 22% (and gains 0.42 e), In with 5 O has 11% (and gains 0.18 e)", "closest_of_those_metals": "In–In at 3.29 Å, against 3.68 in the perfect film"}, "from_the_chosen_site_Å": 0.79, "film's_change": {"furthest_move": "O by 1.91 Å", "move_over_0.5_Å": "6 O", "bonds_broken": "3 In–O and 1 Ti–O", "bonds_made": "6 In–O"}, "trapped_electrons'_Kohn–Sham_level_eV": {"r²SCAN": -0.24, "HSE06": -0.69, "DD-PBE0": -1.28, "HISS": -1.22, "HSE06, relaxed": -0.75}, "formation_energy_eV": {"r²SCAN": 5.1, "HSE06": 5.13, "DD-PBE0": 5.11, "HISS": 5.73, "HSE06, relaxed": 5.14}}, {"charge": "−1", "starting_structures": "71, of which 53 gave electrons to the conduction band, 1 trapped their charge elsewhere in the film and 3 went to another place or bonding", "hydrogen_is": "H on metal", "hydrogen": [{"nearest_O_Å": 2.33, "its_metals": "Ti at 1.85 Å (5 O), Ti at 1.91 Å (4 O)", "Bader_charge_e": -0.58}], "trapped_electrons": {"of_the_highest_filled_level": "In with 4 O has 20% (and gains 0.69 e), In with 5 O has 14% (and gains 0.43 e)", "closest_of_those_metals": "In–In at 2.93 Å, against 3.68 in the perfect film"}, "from_the_chosen_site_Å": 0.87, "film's_change": {"furthest_move": "O by 2.06 Å", "move_over_0.5_Å": "6 O and 1 In", "bonds_broken": "3 In–O and 1 Ti–O", "bonds_made": "5 In–O"}, "atoms_within_3.5_Å_xyz": "H 0.00 0.00 0.00; Ti 0.68 -0.74 1.55; Ti -1.83 0.45 -0.27; O -0.87 1.97 -0.88; O 1.26 -2.08 0.07; O -2.05 -1.45 -0.41; O -0.89 -1.46 2.03; Ti 2.35 -0.88 -1.01; O 0.79 0.78 2.54; O 2.71 -0.09 0.73; O 2.10 0.79 -1.92; O -2.44 1.15 1.23; In -0.98 -1.47 -2.45; In -0.03 1.28 -2.76; In 0.09 3.36 0.51", "H's_wavenumbers_cm⁻¹": [1557, 933, 770], "trapped_electrons'_Kohn–Sham_level_eV": {"r²SCAN": -0.47, "HSE06": -1.0, "DD-PBE0": -1.6, "HISS": -1.52, "HSE06, relaxed": -1.13}, "formation_energy_eV": {"r²SCAN": 5.09, "HSE06": 4.86, "DD-PBE0": 4.56, "HISS": 5.08, "HSE06, relaxed": 4.84}, "of_which_the_images'_correction_in_r²SCAN_eV": 0.07, "to_add_for_a_free_energy_eV": {"note": "Those two gases can't be in equilibrium together. In H₂, water sets a far lower potential for O, which wasn't calculated."}}], "level_(+1/−1)_from_the_conduction_edge_eV": {"r²SCAN": 0.76, "HSE06": 0.69, "DD-PBE0": 0.4, "HISS": 0.52, "HSE06, relaxed": 0.67}, "that_level_with_the_lower_forms_one_hop_away_eV": {"r²SCAN": 0.97, "HSE06": 0.92, "DD-PBE0": 0.62, "HISS": 0.72, "HSE06, relaxed": 0.9}, "stable_charge_at_the_conduction_edge,_before_any_hop": {"r²SCAN": "+1", "HSE06": "+1", "DD-PBE0": "+1", "HISS": "+1", "HSE06, relaxed": "+1"}, "those_methods_agree_on_it": true, "formation_energy_of_this_site's_vacancy_with_no_H,_before_any_settling_elsewhere,_by_charge_eV": {"+2": {"r²SCAN": 3.44, "HSE06": 3.47, "DD-PBE0": 4.05, "HISS": 4.52}, "0": {"r²SCAN": 4.89, "HSE06": 4.57, "DD-PBE0": 4.58, "HISS": 4.99, "HSE06, relaxed": 4.55}}, "energy_of_filling_it_from_H₂,_for_each_H,_with_electrons_at_the_conduction_edge_eV": {"from charge 0 to +1": {"r²SCAN": -1.32, "HSE06": -1.09, "DD-PBE0": -0.82, "HISS": -0.95, "HSE06, relaxed": -1.05}, "from charge +2 to +1": {"r²SCAN": 0.13, "HSE06": 0.01, "DD-PBE0": -0.28, "HISS": -0.48}}, "repeats": [{"method": "r²SCAN in VASP 6.6.1, with its usual PAW potentials (In_d, Ti_sv, O and H), at 600 eV and at the same k-point and structures. Where a filled level lies within 0.5 eV of the conduction edge, the lower of a singlet and a triplet is taken. A charged cell's PBEsol start warns of BRMIX, as it begins from neutral atoms. The gases, the alignment, the gap and the edge are VASP's own, the last two from a run at Γ alone.", "cell's_gap_eV": 1.78, "formation_energy_by_charge_eV": {"+1": 3.68, "−1": 5.1}, "level_(+1/−1)_from_the_conduction_edge_eV": 0.71}], "notes": ["At charge 0, in r²SCAN, the highest filled level lies over the conduction edge or within 0.6 eV of it, so in a larger cell the band may take its electrons."], "note_on_the_runs": "A run of rough relaxations has up to four, with the time of all and the steps of the longest.", "run_times": ["rough r²SCAN relaxations of a search, in our DFT code, 39 runs (155 atoms): 68 to 1,774 s each on 4 vCPUs (AMD EPYC, Intel Xeon).", "relaxations with a learned potential, and not DFT, 2 runs (155 atoms): 3 to 7 s each on one shared H100.", "r²SCAN relaxation and single point, in our DFT code, 5 runs (155 atoms): 495 to 856 s each on 8 vCPUs (Intel Xeon).", "single points in HSE06, DD-PBE0, HISS, with the search for lower states, in our DFT code, 4 runs (155 atoms): 44 to 179 s each on one H100.", "HSE06 relaxation and single point, in our DFT code, 4 runs (155 atoms): 21 to 63 s each on one H100.", "r²SCAN force constants by finite differences, in our DFT code, 3 runs (155 atoms): 199 to 349 s each on 8 vCPUs (AMD EPYC, Intel Xeon).", "the molecule O₂ in each method, in our DFT code (2 atoms): 331 s on 8 vCPUs (AMD EPYC 9755).", "the molecule H₂ in each method, in our DFT code (2 atoms): 312 s on 8 vCPUs (Intel Xeon).", "single points in r²SCAN, HSE06, DD-PBE0, HISS, with the search for lower states, in our DFT code (155 atoms): 117 s on one H100.", "single points in HSE06, with the search for lower states, in our DFT code (155 atoms): 35 s on one H100."]}